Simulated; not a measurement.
{"formula": "SrZn2Al3", "space_group": "P6/mmm", "property": "electric field gradients and quadrupole couplings", "method": {"name": "r²SCAN", "program": "dft", "known_error": "In our tests on 74 crystals, 83 quadrupole couplings of various elements lay typically 10% from the measured ones, and within 25% four times in five, though small ones can be far off."}, "notes": ["The gradients are for atoms at rest. Vzz is the tensor's principal value of largest size. A coupling is the size of eQVzz/h, for the isotope's tabulated quadrupole moment Q (Stone, IAEA, INDC(NDS)-0833, 2021)."], "caution": "Some of these results are doubtful; see the notes after them.", "structure": {"cell": {"a": 5.685, "c": 4.201}, "sites": [["Sr", "1a", 0, 0, 0], ["Zn", "2c", "1/3", "2/3", 0], ["Al", "3g", 0.5, 0, 0.5]], "relaxed_in": "r²SCAN", "starting_structure": "a calculated one from the Alexandria database"}, "values": {"sites": {"Sr": {"Vzz_1e21_V_per_m2": 1.57, "asymmetry": 0.0, "isotope": "87Sr", "quadrupole_coupling_size_MHz": 11.6, "highest_NQR_line_MHz": 1.93}, "Zn": {"Vzz_1e21_V_per_m2": -4.37, "asymmetry": 0.0, "isotope": "67Zn", "quadrupole_coupling_size_MHz": 12.9, "highest_NQR_line_MHz": 3.87}, "Al": {"Vzz_1e21_V_per_m2": 0.49, "asymmetry": 0.36, "Vzz_axis": "at right angles to c", "isotope": "27Al", "quadrupole_coupling_size_MHz": 1.75, "highest_NQR_line_MHz": 0.511}}}, "ground_state": {"method": "r²SCAN", "program": "dft", "energy_above_hull_meV_per_atom": 50, "magnetic_order": "none"}, "notes_on_the_results": {"notes": ["By Löwdin's projections, Al's p orbital along the axis of Vzz holds 0.75 electrons, and the two across it 0.92 each on average. These counts move charge from anions to cations, so they compare only between sites with like neighbours, and to about 0.03 electron. In our tests an imbalance of under 0.2 electron followed the gradient poorly.", "At Sr and Zn, a coarser mesh of k-points may change the gradient by up to a quarter, or by 0.04 × 10²¹ V/m² where it is small."]}, "run_times": {"this_property": ["r²SCAN single point with electric field gradients (6 atoms, 4,500 k-points): 7 s on 16 vCPUs (AMD EPYC).", "r²SCAN single point with electric field gradients (6 atoms, 1,815 k-points): 9 s on 4 vCPUs (AMD EPYC).", "r²SCAN single point (6 atoms, 972 k-points): 9 s on 4 vCPUs (AMD EPYC).", "Together these used 3.1 vCPU-minutes."]}}